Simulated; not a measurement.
{"formula": "Sc5PTe4", "space_group": "R-3m", "property": "plasma frequency and Fermi velocity", "method": {"name": "r²SCAN", "program": "The DFT code and BoltzTraP2 26.3.1", "known_error": "In our tests on 28 metals, its plasma frequencies missed the measured ones by 13% in the median and were mostly too high, most of all in the magnets Fe and FeSn, at 1.7 and 2.6 times the measured."}, "notes": ["BoltzTraP2 interpolated the bands from 612 irreducible k-points. The sums over the Fermi surface are at 300 K, without spin–orbit coupling. The plasma frequency is Drude's, unscreened. All electrons are taken to have one mean free path λ, which isn't calculated. Correlations that make electrons heavier are left out."], "values": {"plasma_frequency_eV": 3.03, "rms_fermi_velocity_1e5_m_per_s": 3.7, "resistivity_times_mean_free_path_1e-16_ohm_m2": 22.1, "lowest_plasma_frequency_eV": 2.34, "highest_plasma_frequency_eV": 3.33, "resistivity_times_mean_free_path_along_best_axis_1e-16_ohm_m2": 19.0, "resistivity_times_mean_free_path_along_worst_axis_1e-16_ohm_m2": 33.0}, "structure": {"cell": {"a": 4.036, "c": 51.207}, "sites": [["Sc", "3a", 0, 0, 0], ["Sc", "6c", 0, 0, 0.1917], ["Sc", "6c", 0, 0, 0.4018], ["P", "3b", 0, 0, 0.5], ["Te", "6c", 0, 0, 0.1031], ["Te", "6c", 0, 0, 0.299]], "relaxed_in": "r²SCAN", "starting_structure": "a calculated one, made by putting other elements into a structure from the Materials Project or the Crystallography Open Database and relaxing it with the learned potential PET-OMat"}, "ground_state": {"method": "r²SCAN", "program": "dft", "energy_above_hull_meV_per_atom": 72, "magnetic_order": "none"}, "notes_on_the_results": {"notes": ["The plasma frequency is 3.33 eV in the ab plane and 2.34 along c, with a root mean square of 3.03. On their own k-mesh, these sums have 0.62 states per eV and atom at the Fermi level.", "The resistivity times λ is 19.0 × 10⁻¹⁶ Ω m² in the ab plane and 33.0 along c, with a harmonic mean of 22.1."]}, "run_times": {"this_property": ["r²SCAN single point with band energies (10 atoms, 200 k-points, bands at 40 k-points): 19 s on 4 vCPUs (AMD EPYC).", "r²SCAN single point with band energies, 6 runs (10 atoms, 200 k-points): from 10 s (bands at 111 k-points) to 20 s (bands at 612 k-points) on 16 vCPUs (AMD EPYC), summing to 97 s.", "BoltzTraP2, band interpolation and Boltzmann transport, 4 runs (10 atoms, 10 bands): from 3 s (40 irreducible k-points) to 4 s (612 irreducible k-points) on 4 vCPUs (AMD EPYC), summing to 14 s.", "Together these used 28 vCPU-minutes."]}}